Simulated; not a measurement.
{"formula": "CmAuAl4Ge2", "space_group": "R-3m", "property": "magnetic ground state among collinear orders", "method": {"name": "r²SCAN", "program": "dft", "known_error": "On compounds of Ce, Yb and the actinides in our tests, it told rightly whether a magnet has a net moment or is an antiferromagnet in 29 of 41, and gave moments to 30 of 43 that have no magnetic order."}, "notes": ["The moments are spins alone, and a site's is that within a sphere whose radius is about 0.4 of its atom's shortest bond.", "The values with spin–orbit coupling rest on a further run, with no atom moved and the spins started along c. All the others leave it out.", "The polarisation is averaged over about 0.1 eV.", "Nearly all the compounds of Cm from which the hull is built are copies of like elements' compounds, so a missing competing phase is likelier than usual.", "r²SCAN can choose the wrong magnetic order in a metal."], "caution": "Some of these results are doubtful; see the notes after them.", "values": {"magnetic_order": "ferromagnetic", "kind_of_order_is_decided_in_this_method": false, "net_moment_μB_per_formula_unit": 7.11, "magnetisation_T": 0.52, "site_moments_μB": {"Cm": 6.84}, "spin_polarisation_at_fermi_level_percent": 3, "with_spin_orbit": {"sizes_of_spin_moments_μB": {"Cm": 6.69}, "net_spin_moment_μB_per_formula_unit": 7.04}, "without_it_on_the_same_k_points": {"sizes_of_spin_moments_μB": {"Cm": 6.86}, "net_spin_moment_μB_per_formula_unit": 7.2}, "list_of_orders": [{"order": "spins opposed in none of the Cm–Cm pairs at 4.22 Å and all at 10.69 Å", "energy_meV_per_magnetic_atom": -1.0}, {"order": "parallel spins", "energy_meV_per_magnetic_atom": 0}, {"order": "spins opposed in none of the Cm–Cm pairs at 4.22 Å and half at 10.69 Å", "energy_meV_per_magnetic_atom": 0.8}, {"order": "spins opposed in 1/3 of the Cm–Cm pairs at 4.22 Å and 5/6 at 10.69 Å", "energy_meV_per_magnetic_atom": 3.2}]}, "structure": {"cell": {"a": 4.22, "c": 31.225}, "sites": [["Cm", "3a", 0, 0, 0], ["Au", "3b", 0, 0, 0.5], ["Al", "6c", 0, 0, 0.1921], ["Al", "6c", 0, 0, 0.4175], ["Ge", "6c", 0, 0, 0.2766]], "relaxed_in": "r²SCAN", "starting_structure": "a calculated one, made by putting other elements into a structure from the Materials Project or the Crystallography Open Database, with its cell estimated from like compounds, by learned potentials and a fit to DFT's volumes"}, "ground_state": {"method": "r²SCAN", "program": "dft", "energy_above_hull_meV_per_atom": 0}, "notes_on_the_results": {"notes": ["By their coarse meshes of k-points, the list's energies can be several meV off.", "The magnetic order is undecided, since the lowest states are too close to rank with confidence. One of them has opposed spins and no net moment, and the values are for another.", "This is the lowest state found from seven collinear starts. The list's distances and energies, per Cm, are from rougher runs with fewer k-points, on the structure relaxed from parallel spins. With the full k-points, and relaxed only where that promised a gain, the best other state lies 2.5 meV per Cm higher. The list leaves out further states, from +13.8 up."]}}